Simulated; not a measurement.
{"formula": "La3NiRh2In2Sn", "space_group": "Amm2", "property": "optical response and colour of a metal", "method": {"name": "r²SCAN", "program": "dft", "known_error": "In our tests on 21 metals, its reflectance near 633 nm missed the measured one by 4 percentage points in the median, but by 19 to 28 in copper, TiN and AuAl₂, and in an earlier test by 38 in VN."}, "notes": ["The spectrum is that of independent particles, without local fields or spin–orbit coupling. The free electrons' damping isn't calculated, but taken as 0.1 eV. The transitions between bands are smeared by 0.1 eV, and their lifetimes, which would smooth peaks and dips, are left out.", "A reflectance is a flat surface's at normal incidence, and the colour is that of its mirror reflection in daylight. They and ε are means over polarisations. The film is free-standing and has that mean ε, and the sunlight is AM1.5G. The sphere is far smaller than the wavelength, and a value for a range is a mean over photon energy.", "r²SCAN misplaces the f levels of La, so the transitions from or to them are unreliable.", "The lowest plasmon is taken as the first energy at which ε₁ rises through zero with an ε₂ under 2, or under 5 if that zero is sharp. The strongest peak of energy loss can lie far higher. Over 8 eV ε₁ often grazes zero, so the plasmon can be many eV wide, and another zero could have counted. Its energy hasn't been tested against measurement."], "values": {"unscreened_plasma_energy_of_free_electrons_eV": 2.75, "least_unscreened_plasma_energy_over_polarisations_eV": 2.27, "polarisation_of_plasmon_and_onset": "along a", "lowest_plasmon_eV": 12.55, "interband_onset_eV": null, "reflectance_percent": {"450 nm": 51, "550 nm": 55, "633 nm": 55, "650 nm": 56}, "permittivity_at_633_nm": {"ε1": -0.44, "ε2": 21}, "interband_ε2": {"0.5 eV": 65, "0.75 eV": 44, "1 eV": 28, "1.25 eV": 24, "1.5 eV": 26, "2 eV": 21, "3 eV": 13, "5 eV": 7.9}, "plasmonic_quality_−ε1/ε2_at_633_nm": 0.02, "colour_CIELAB": {"L*": 79, "a*": 0, "b*": 4, "C*": 4}, "sunlight_absorbed_by_an_opaque_piece_percent": 44, "daylight_through_a_10_nm_film_percent": 23, "width_of_hyperbolic_range_eV": 0.0, "absorption_of_a_small_sphere_in_water_um2_per_um3": {"400 to 700 nm": 15, "700 to 1350 nm": 5.0}, "mean_interband_ε2_from_800_to_2500_nm": 34}, "structure": {"cell": {"a": 4.199, "b": 13.018, "c": 7.489}, "sites": [["La", "2a", 0, 0, 0], ["La", "4d", 0, 0.2066, 0.3725], ["Ni", "2a", 0, 0, 0.5751], ["Rh", "4e", 0.5, 0.1641, 0.0856], ["In", "4e", 0.5, 0.1192, 0.7016], ["Sn", "2b", 0.5, 0, 0.3474]], "relaxed_in": "r²SCAN", "starting_structure": "a calculated one from the Open Quantum Materials Database"}, "ground_state": {"method": "r²SCAN", "program": "dft", "energy_above_hull_meV_per_atom": 4, "magnetic_order": "none"}, "notes_on_the_results": {"notes": ["The free electrons' plasma energy is 2.75 eV (3.5 along a, 2.3 along b and 2.3 along c). The plasmon is given for light polarised along a, where the crystal conducts best. That polarisation's ε₁ first rises through zero at 0.95 eV, but with an ε₂ of 15 that is too damped to count as a plasmon. The lowest zero that is sharp, or has little loss, is the plasmon at 12.55 eV.", "For light polarised along a, the ε₂ of the transitions between bands is already over 1 at 0.3 eV, the lowest energy that is looked at, so no onset is given. A clear window, in which it stays under 1 just above the plasmon, is looked for only where the plasmon lies under 5 eV.", "At 633 nm, by axis, ε is 1.6 + 24i along a, −0.06 + 20i along b and −2.9 + 20i along c. Depending on the polarisation, it reflects 55% along a, 54% along b and 57% along c, a contrast of 3 points.", "The absorption of a small sphere of it in water has no strong, clear peak between 0.5 and 5 eV, but rises to 67 μm² per μm³ by 5 eV. The sphere's plasmon needs ε₁ near −3.5 and a small ε₂.", "From 3.73 eV to 4.41 eV, ε₁ is negative for one polarisation and positive for another, and that is the widest of several such stretches. But to count as hyperbolic it has to be larger in size than ε₂ in both, and no such range is 0.05 eV wide. Within that stretch it comes nearest at 3.88 eV, where ε is 1.3 + 9.8i along a, −2.3 + 13i along b and −2.4 + 12i along c."]}, "run_times": {"this_property": ["r²SCAN single point with independent-particle optics (9 atoms, 288 k-points, 109 empty bands, k·p interpolation between the k-points): 83 min on 4 vCPUs (AMD EPYC)."]}}